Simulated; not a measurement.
{"formula": "MgSiO3", "space_group": "R-3", "property": "the elastic constants, and the bulk, shear and Young's moduli", "method": {"name": "small strains, starting from the crystal as relaxed in revTPSS", "program": "VASP 6.6.1", "run_in": "revTPSS", "as_run": ["VASP strained the relaxed crystal, in revTPSS."], "in_general": "The cell is strained slightly along each independent direction, its atoms are relaxed, and the elastic constants are read from the stresses, in the ground state's own method and magnetic order. The moduli are Hill's means for a dense polycrystal at 0 K. They say how a perfect crystal gives at first, and nothing of when it yields or breaks. Our DFT code, VASP or ABINIT gives the forces and stresses, and our own scripts fit the constants to them. Outside our DFT code they also relax the atoms, and they correct VASP's stress for its cutoff."}, "notes": ["VASP strained the relaxed crystal, in revTPSS."], "values": {"bulk_modulus_in_GPa": 201, "shear_modulus_in_GPa": 127, "Young's_modulus_in_GPa": 314}, "structure": {"cell": {"a": 4.756, "c": 13.618}, "sites": [["Mg", "6c", 0, 0, 0.1399], ["Si", "6c", 0, 0, 0.3422], ["O", "18f", 0.0116, 0.3814, 0.9262]], "relaxed_in": "revTPSS", "starting_structure": "a calculated one from the Materials Project"}, "notes_on_the_results": {"notes": ["Elastic constants in GPa (atoms relaxed under strains of about 1%, x along a and y in the plane of a and b): C₁₁ = 439, C₁₂ = 147, C₁₃ = 78.5, C₃₃ = 352, C₄₄ = 104, C₁₄ = 15.9, C₁₅ = 26.4.", "A polycrystal, by Hill's mean: bulk modulus 201 GPa, shear modulus 127 GPa, Young's modulus 314 GPa, Poisson's ratio 0.24."]}, "run_times": {"this_calculation": ["The learned potential PET-OMat, finite-difference Hessian to precondition DFT's relaxation, 4 runs (10 atoms): 9 to 10 s each on 4 vCPUs (AMD EPYC), summing to 37 s.", "VASP, revTPSS relaxation in a fixed cell for the elastic constants, 4 runs (10 atoms, 6×6×6 k-mesh): from 2.0 min (2 steps) to 2.4 min (3 steps) on 16 vCPUs, summing to 8.9 min.", "Together these used 2.4 vCPU-hours."]}}